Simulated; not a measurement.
{"formula": "La2Ir3PtAl4", "space_group": "P-4m2", "property": "orbital make-up of the electronic states", "method": {"name": "r²SCAN, with Löwdin's projections of the states", "program": "our DFT code", "known_error": "In our tests on 61 crystals, our DFT code and VASP agreed within 0.05 eV on a centre and 1 point on a share nine times in ten, but another choice of orbitals often changes a share by 10 to 60% of itself, and typically moves a centre by 0.1 eV, or by 0.3 for an early metal's d and 0.7 for a metal's p."}, "notes": ["Our DFT code projects the states on free atoms' orbitals, made orthogonal by Löwdin's method, and our own script averages over energy, so counts and shares are approximate.", "A shell's centre is the mean energy of the middle 80% of its filled states, over all its element's atoms, and its marks are the means around their 10% and 90% points. Its count includes its share of the bonds, so a formally empty shell has one too.", "Energies are from the Fermi level, and states are counted down to −12 eV, or −17 for La 5d and Al 3p. A shell may have gaps between its marks, so its centre is a mean and needn't be a level. Weight in a distant band can pull a mark far out, and the centre too.", "Densities of states are of both spins, and are converged to about 5%, except beside narrow peaks and in dips. Those at the Fermi level are averaged over about 0.1 eV, so beside a steep edge they take in its tail.", "The rest of the states lies in shells that aren't named, such as most elements' outer s, or in no orbital, as between the atoms. Most metals' empty p shells aren't projected on, so their neighbours' counts and shares take in part of that weight.", "The d shell of La is wide enough to take in part of the neighbours' states, so its weight in the filled states and at the Fermi level can be too high.", "The f shell of La is empty in the free atom, so its count is mixed in from other states, and its weight in the filled states and at the Fermi level depends much on the projection.", "These states are calculated without spin–orbit coupling, which would split Ir 5d and Pt 5d."], "structure": {"cell": {"a": 4.24, "c": 10.544}, "sites": [["La", "2g", 0, 0.5, 0.2487], ["Ir", "1a", 0, 0, 0], ["Ir", "2g", 0, 0.5, 0.6339], ["Pt", "1b", 0.5, 0.5, 0], ["Al", "1c", 0.5, 0.5, 0.5], ["Al", "1d", 0, 0, 0.5], ["Al", "2g", 0, 0.5, 0.8769]], "relaxed_in": "r²SCAN", "starting_structure": "a calculated one from the Alexandria database"}, "values": {"filled_shells": {"La 5d": {"electrons_per_atom": 2.1, "centre_eV": -2.97, "lower_mark_eV": -6.4, "upper_mark_eV": -0.4}, "La 4f": {"electrons_per_atom": 0.2, "centre_eV": -2.19, "lower_mark_eV": -4.6, "upper_mark_eV": -0.3}, "Ir 5d": {"electrons_per_atom": 8.2, "centre_eV": -2.84, "lower_mark_eV": -4.7, "upper_mark_eV": -1.6}, "Pt 5d": {"electrons_per_atom": 9.0, "centre_eV": -4.12, "lower_mark_eV": -5.7, "upper_mark_eV": -2.3}, "Al 3p": {"electrons_per_atom": 2.0, "centre_eV": -3.51, "lower_mark_eV": -6.8, "upper_mark_eV": -0.6}}, "states_at_the_fermi_level_per_eV_per_atom": 0.53, "mean_states_per_eV_per_atom_in_ranges_from_the_fermi_level": {"−1.5 to 0 eV": 0.41, "−0.3 to 0 eV": 0.45, "0 to 0.3 eV": 0.7, "0 to 1.5 eV": 0.59}, "shares_at_the_fermi_level_percent": {"Al 3p": 33, "La 5d": 26, "Ir 5d": 22, "La 4f": 3, "Pt 5d": 2, "the rest": 14}, "states_at_the_fermi_level_per_eV_per_atom_of_its_element": {"La 5d": 0.69, "La 4f": 0.091, "Ir 5d": 0.4, "Pt 5d": 0.11, "Al 3p": 0.44}}, "ground_state": {"method": "r²SCAN", "program": "our DFT code", "energy_above_hull_meV_per_atom": 33, "magnetic_order": "none"}, "notes_on_the_results": {"notes": ["Within 1.5 eV of the Fermi level the density of states, per eV and atom and averaged over about 0.1 eV, is highest (0.77) at +0.65 eV. Within 1.5 eV of the Fermi level it is lowest (0.25) at −0.95 eV."]}, "run_times": {"this_property": ["Our DFT code, r²SCAN single point with density of states (10 atoms, 324 k-points, 1,792-point k-mesh for the density of states): 27 s on 16 vCPUs (AMD EPYC)."]}}